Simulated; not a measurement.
{"formula": "Cs2NaFeCl6", "space_group": "Fm-3m", "property": "the optical frequencies, with the atoms that move in each", "method": {"name": "lattice dynamics at Γ, starting from the crystal as relaxed in r²SCAN", "program": "our DFT code", "run_in": "r²SCAN", "as_run": ["Our DFT code calculated the vibrations at Γ from displacements in r²SCAN, for the relaxed crystal, in its magnetic order and averaged over that order's domains."], "in_general": "The harmonic frequencies at the zone centre of the primitive cell are calculated in the ground state's own method and magnetic order, for a metal or an insulator. They leave out the longitudinal shift, anharmonicity and the rest of the zone, so they can't show that a crystal is stable. Against 15 or more crystals' measurements, r²SCAN's and HSE06's highest frequency was typically 2 or 3% off, more if soft. Our DFT code gives the force constants, or VASP the forces on displaced atoms, from which our own scripts take them. The scripts impose the crystal's symmetry and the acoustic sum rule, and find the modes."}, "notes": ["Our DFT code calculated the vibrations at Γ from displacements in r²SCAN, for the relaxed crystal, in its magnetic order and averaged over that order's domains."], "structure": {"cell": {"a": 10.363}, "sites": [["Cs", "8c", 0.25, 0.25, 0.25], ["Na", "4a", 0, 0, 0], ["Fe", "4b", 0.5, 0.5, 0.5], ["Cl", "24e", 0.2682, 0, 0]], "relaxed_in": "r²SCAN", "starting_structure": "a measured one from the Crystallography Open Database"}, "values": {"lowest_optical_vibration_at_Γ_in_cm⁻¹": 53, "highest_vibration_at_Γ_without_the_longitudinal_shift_in_cm⁻¹": 287}, "notes_on_the_results": {"notes": ["Optical vibrations at Γ in cm⁻¹, each with the element that has the largest share of its kinetic energy: 53 (×3, 99% Cs), 58 (×3, 100% Cl), 69 (×3, 52% Cs), 110 (×3, 100% Cl), 130 (×3, 54% Na), 160 (×3, 99% Cl), 171 (×2, 100% Cl), 190 (×3, 36% Na), 245 (×3, 63% Cl), 287 (100% Cl). In a polar crystal these are the transverse frequencies.", "Each element's frequency in cm⁻¹, if one of its atoms moved in every primitive cell, all in step, with the other atoms held, as a root mean square over sites and directions: Cs 53, Na 150, Fe 189 and Cl 155. The root mean square of all the frequencies at Γ, with the three acoustic ones as zero, is 144 cm⁻¹."]}, "run_times": {"this_calculation": ["Our DFT code, r²SCAN finite-difference Γ-point phonons with their ground state (20 atoms, 36 k-points, spin-polarised): 14 min on 16 vCPUs (Intel Xeon)."]}}